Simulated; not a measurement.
{"formula": "Ta2Co2Pd", "space_group": "P4/mbm", "property": "magnetic moments under pressure", "method": {"name": "r²SCAN, from cells of slightly less and more volume with the shape and atoms relaxed, at 0 K", "program": "dft", "known_error": "In our tests of r²SCAN on three strongly magnetic metals, the net moment's fall with pressure was within 12% of the measured one in two of them, but three times too small in YFe₂, and in 29 crystals whose d ln m/d ln V was 1 or more, another meta-GGA found no magnetic order in half, and typically differed by a factor of two in the rest."}, "notes": ["The values leave out spin–orbit coupling.", "The remaining notes are on the crystal's structure and ground state.", "r²SCAN puts the magnetic metals Cr, Fe and Co too low in energy beside many of their compounds, so one that has been made can seem unstable, most of all where that element is among its competing phases.", "r²SCAN can give a metal moments that are too large, or that the real one lacks, and can choose the wrong order."], "values": {"log_moment_slope_with_log_volume": 6.68, "hydrostatic_bulk_modulus_GPa": 221}, "structure": {"cell": {"a": 6.896, "c": 2.976}, "sites": [["Ta", "4g", 0.169, 0.669, 0], ["Co", "4h", 0.3698, 0.8698, 0.5], ["Pd", "2b", 0, 0, 0.5]], "relaxed_in": "r²SCAN", "starting_structure": "a calculated one from the Alexandria database"}, "ground_state": {"method": "r²SCAN", "program": "dft", "energy_above_hull_meV_per_atom": 57, "magnetic_order": "antiferromagnetic"}, "notes_on_the_results": {"notes": ["With 2% less and more volume (steps of 0.02 in ln V), and the shape and atoms relaxed, in the same magnetic order, the pressure changes by +4.65 and −4.21 GPa, which is a bulk modulus of 221 GPa. Each 1% of volume changes a by 0.34% and c by 0.32%.", "The integral of the spin density's size, which is 0.30 μB per atom, changes by −13.22% when squeezed and by +13.51% when stretched, so d ln m/d ln V is 6.68."]}, "run_times": {"this_property": ["r²SCAN relaxation in a fixed cell, 5 runs (10 atoms, 600 k-points, spin-polarised): from 28 s (2 steps) to 40 s (3 steps) on 16 vCPUs (AMD EPYC), summing to 2.8 min."]}}